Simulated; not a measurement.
{"formula": "Sn4As3", "space_group": "R-3m", "property": "relaxed structure and ground state", "method": {"name": "PBE+D3", "program": "dft", "in_general": "The crystal is relaxed with density functional theory in a plane-wave PAW code, using PBE+D3, with spin. That is PBE, a GGA functional, with the D3(BJ) correction for dispersion forces. DFT starts from a learned potential's guess (PET-MAD or PET-OMat) where that lies near the starting structure, and from the starting structure too where the guess goes far. A few collinear magnetic orders are tried wherever a moment survives, and the relaxation keeps the starting symmetry unless such an order lowers it. All this is at 0 K, for perfectly ordered crystals, without zero-point energy, spin–orbit coupling or a Hubbard U."}, "structure": {"cell": {"a": 4.093, "c": 35.957}, "sites": [["Sn", "6c", 0, 0, 0.136], ["Sn", "6c", 0, 0, 0.2887], ["As", "3a", 0, 0, 0], ["As", "6c", 0, 0, 0.4293]], "relaxed_in": "PBE+D3", "starting_structure": "a calculated one from the Materials Project", "before_relaxation": {"space_group": "R-3m", "cell": {"a": 4.113, "c": 36.492}, "sites": [["Sn", "6c", 0, 0, 0.1352], ["Sn", "6c", 0, 0, 0.2891], ["As", "3a", 0, 0, 0], ["As", "6c", 0, 0, 0.43]]}}, "values": {"volume_Å3_per_atom": 24.85, "density_g_per_cm3": 6.68, "formation_energy_eV_per_atom": -0.094, "band_gap_eV": 0.0, "magnetic_order": "none"}, "measured": ["Measured at an unlisted temperature: a = 4.083 Å and c = 36.002 Å (Philosophical Magazine, Serie 7 20, 913, 1935; COD 1010003). Cells that old were often given in kX units, and so may be 0.2% too short. The relaxed volume is 0.4% larger. Only the cell is compared, since that entry's coordinates are uncertain."], "notes_on_the_results": {"notes": ["Relaxed Sn₄As₃: space group R-3m, 7 atoms in the primitive cell, 24.85 Å³ per atom, 6.68 g/cm³", "Neighbours: Sn1 has 3 As at 2.77 Å and 3 Sn at 3.23 Å. Sn2 has 6 As (3 at 2.86 and 3 at 3.00 Å) [SnAs₆ octahedron]. As1 has 6 Sn at 2.86 Å. As2 has 6 Sn (3 at 2.77 and 3 at 3.00 Å).", "Formation energy: −0.094 eV per atom, from white Sn (space group I4_1/amd; PBE+D3 puts this form 49 meV per atom lower than grey Sn) and grey As (space group R-3m).", "Magnetism: no moments survive from a start with parallel spins.", "Band gap (PBE+D3): none, so it is a metal. The density of states at the Fermi level, averaged over about 0.1 eV, is 0.28 per eV per atom."]}, "run_times": {"this_calculation": ["The learned potential PET-MAD, first guess at the structure, which DFT may not use (7 atoms): 8 s on 4 vCPUs (AMD EPYC).", "PBE+D3 single point, 4 runs (7 atoms): from 5 s (196 k-points, light settings) to 42 s (675 k-points) on 4 vCPUs (Intel Xeon), summing to 75 s.", "PBE+D3 relaxation (7 atoms, 256 k-points, 7 steps): 48 s on 4 vCPUs (Intel Xeon).", "PBE+D3 relaxation (7 atoms, 675 k-points, 4 steps): 7 s on 16 vCPUs (AMD EPYC).", "PBE+D3 single point with band energies (7 atoms, 338 k-points, bands at 140 k-points): 55 s on 4 vCPUs (Intel Xeon).", "s-dftd3, D3 dispersion energies at several volumes (7 atoms): 1 s on 4 vCPUs (AMD EPYC).", "Together these used 14 vCPU-minutes."]}}